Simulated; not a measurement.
{"formula": "CoNiIr", "space_group": "Imm2", "property": "plasma frequency and Fermi velocity", "method": {"name": "r²SCAN", "program": "The DFT code and BoltzTraP2 26.3.1", "known_error": "In our tests on 28 metals, its plasma frequencies missed the measured ones by 13% in the median and were mostly too high, most of all in the magnets Fe and FeSn, at 1.7 and 2.6 times the measured."}, "notes": ["BoltzTraP2 interpolated the bands from 903 irreducible k-points. The sums over the Fermi surface are at 300 K, without spin–orbit coupling. The plasma frequency is Drude's, unscreened. All electrons are taken to have one mean free path λ, which isn't calculated. Correlations that make electrons heavier are left out.", "These are the figures of the magnetic order that is given, and can change much with that order.", "The remaining notes are on the crystal's structure and ground state.", "r²SCAN puts the magnetic metals Cr, Fe and Co too low in energy beside many of their compounds, so one that has been made can seem unstable, most of all where that element is among its competing phases.", "The magnetic orders were compared without spin–orbit coupling, which is strong on Ir, and can change which is lowest.", "r²SCAN can give a metal moments that are too large, or that the real one lacks, and can choose the wrong order."], "values": {"plasma_frequency_eV": 5.52, "rms_fermi_velocity_1e5_m_per_s": 3.75, "resistivity_times_mean_free_path_1e-16_ohm_m2": 7.43, "lowest_plasma_frequency_eV": 4.48, "highest_plasma_frequency_eV": 6.81, "resistivity_times_mean_free_path_along_best_axis_1e-16_ohm_m2": 4.95, "resistivity_times_mean_free_path_along_worst_axis_1e-16_ohm_m2": 11.6, "spin_polarisation_of_current_percent": 22}, "structure": {"cell": {"a": 2.596, "b": 3.648, "c": 7.671}, "sites": [["Co", "2a", 0, 0, 0], ["Ni", "2a", 0, 0, 0.335], ["Ir", "2a", 0, 0, 0.6669]], "relaxed_in": "r²SCAN", "starting_structure": "a calculated one from the Alexandria database"}, "ground_state": {"method": "r²SCAN", "program": "dft", "energy_above_hull_meV_per_atom": 63, "magnetic_order": "ferromagnetic"}, "notes_on_the_results": {"notes": ["The plasma frequency is 6.81 eV along a, 4.98 along b and 4.48 along c, with a root mean square of 5.52.", "The resistivity times λ is 4.95 × 10⁻¹⁶ Ω m² along a, 8.68 along b and 11.6 along c, with a harmonic mean of 7.43.", "The mean plasma frequency is 4.31 eV for the majority spin and 3.44 eV for the minority spin, which add in squares. In these sums the two spins have 0.38 and 0.62 states per eV and atom, with root-mean-square velocities of 4.77 and 2.97 × 10⁵ m/s. With one relaxation time, the current's spin polarisation is 22%, in favour of the majority spin."]}, "run_times": {"this_property": ["r²SCAN single point with band energies, 3 runs (3 atoms, 6,000 k-points, spin-polarised): from 14 s (bands at 322 k-points) to 32 s (bands at 320 k-points) on 16 vCPUs, summing to 74 s.", "BoltzTraP2, band interpolation and Boltzmann transport, 2 runs (3 atoms, 11 bands): 19 s (322 irreducible k-points) and 20 s (903 irreducible k-points) on 4 vCPUs (AMD EPYC).", "Together these used 22 vCPU-minutes."]}}